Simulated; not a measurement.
{"formula": "Pt6InSn", "space_group": "P4/mmm", "property": "relaxed structure and formation energy", "method": {"name": "r²SCAN", "program": "our DFT code", "known_error": "On alloys and other crystals with few anions or none in our tests, it missed measured formation enthalpies by 0.05 eV per atom and volumes by 1.5% on average. Its competing phases and elements may have used one too. Put on one zero, their energies agreed within 0.13 meV per atom in nine of ten, but about one magnetic run in fifty ended in another state."}, "notes": ["A learned potential took the relaxation's first steps, and DFT finished it. No distortion of lower symmetry was looked for, except any that an order of spins or orbitals brings, so the crystal may be unstable against one.", "The values with spin–orbit coupling rest on a further run, with no atom moved. All the others leave it out. In our tests on six compounds, our DFT code and VASP differed by 0.01 eV per atom on average in the coupling's effect on the formation energy.", "The hull is built from a list of measured and predicted phases of these elements, in the same method. Most of those were relaxed by a learned potential and then loosely by DFT, which in a few left the potential's cell as it was.", "In our tests the cohesive energies of 22 transition metals missed by 0.4 eV per atom on average, and a compound carries its elements' errors in proportion.", "The states at the Fermi level are averaged over about 0.1 eV.", "A label such as Pt1 counts that element's sites, in the structure's order.", "The formation energy is relative to fcc Pt, tetragonal In and grey Sn.", "Our list of phases has no other structure of this formula, so none was compared.", "r²SCAN puts grey tin, the reference for Sn, about 0.1 eV per atom too far below white tin, the metal (against the real difference in Mehl et al., arXiv:2010.07168). So a metal's formation energy can be about 0.1 eV too high for each Sn atom, as our fit to measured intermetallics also finds, with a wide scatter. That changes its energy above the hull only where elemental Sn is a competing phase."], "values": {"formation_energy_eV_per_atom": -0.426, "energy_above_hull_meV_per_atom": 0, "cohesive_energy_eV_per_atom": 5.39, "band_gap_eV": 0.0, "states_at_fermi_level_per_eV_per_atom": 0.53, "unenhanced_sommerfeld_coefficient_mJ_per_K2_per_mol_of_atoms": 1.26, "density_g_per_cm3": 17.97, "volume_Å3_per_atom": 16.22, "magnetic_order": "none", "formation_energy_with_spin_orbit_eV_per_atom": -0.392, "band_gap_with_spin_orbit_eV": 0.0, "states_at_fermi_level_with_spin_orbit_per_eV_per_atom": 0.45, "dimensions_of_bonding": 3, "is_polar": false, "nearest_neighbours_Å": {"Pt–In": 2.84, "Pt–Pt": 2.84, "Pt–Sn": 2.84}, "neighbours": {"Pt1": "4 In at 2.84 Å and 8 Pt at 2.84 Å [cuboctahedron]", "Pt2": "8 Pt at 2.84 Å and 4 Sn at 2.84 Å [cuboctahedron]", "Pt3": "8 Pt at 2.84 Å, 2 Sn at 2.84 Å and 2 In at 2.84 Å [cuboctahedron]", "In": "12 Pt at 2.84 Å [cuboctahedron]", "Sn": "12 Pt at 2.84 Å [cuboctahedron]"}, "lowest_mixture_of_other_formulas": [{"formula": "Pt9InSn2", "space_group": "P4/mmm", "share_of_atoms": 0.5, "formation_energy_eV_per_atom": -0.419, "structure_is_from": "Alexandria"}, {"formula": "Pt9In2Sn", "space_group": "P4/mmm", "share_of_atoms": 0.5, "formation_energy_eV_per_atom": -0.427, "structure_is_from": "Alexandria"}], "energy_above_that_mixture_meV_per_atom": -3}, "structure": {"cell": {"a": 4.017, "c": 8.039}, "sites": [["Pt", "1a", 0, 0, 0], ["Pt", "1b", 0, 0, 0.5], ["Pt", "4i", 0, 0.5, 0.2505], ["In", "1c", 0.5, 0.5, 0], ["Sn", "1d", 0.5, 0.5, 0.5]], "relaxed_in": "r²SCAN", "before_relaxation": {"source": "a calculated one from the Alexandria database", "space_group": "P4/mmm", "cell": {"a": 4.052, "c": 8.106}, "sites": [["Pt", "1a", 0, 0, 0], ["Pt", "1b", 0, 0, 0.5], ["Pt", "4i", 0, 0.5, 0.2503], ["In", "1c", 0.5, 0.5, 0], ["Sn", "1d", 0.5, 0.5, 0.5]]}}, "notes_on_the_results": {"notes": ["The relaxed crystal is itself among the listed phases, one from Alexandria.", "No lower state came from starting with parallel spins."]}, "run_times": {"relaxation_and_ground_state": ["The learned potential PET-MAD, first guess at the structure, which DFT may not use (8 atoms): 15 s on 4 vCPUs (AMD EPYC).", "Our DFT code, r²SCAN single point, 5 runs (8 atoms): from 7 s (216 k-points, light settings) to 17 s (648 k-points) on 4 vCPUs (AMD EPYC), summing to 63 s.", "Our DFT code, r²SCAN relaxation (8 atoms, 294 k-points, 4 steps): 18 s on 4 vCPUs (AMD EPYC).", "Our DFT code, r²SCAN single point with band energies (8 atoms, 384 k-points, bands at 160 k-points): 19 s on 4 vCPUs (AMD EPYC).", "Our DFT code, r²SCAN single point with density of states (8 atoms, 144 k-points, 1,152-point k-mesh for the density of states): 16 s on 4 vCPUs (AMD EPYC).", "Our DFT code, r²SCAN+SOC single point with density of states (8 atoms, 144 k-points, 1,152-point k-mesh for the density of states): 18 s on 16 vCPUs (AMD EPYC).", "Together these used 14 vCPU-minutes."]}}